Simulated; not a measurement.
{"step": "a step that breaks Ga138–H267 and O153–H269 and forms Al136–F268, Ga142–O154, Ga150–O153 and H267–H269, which the search gave in place of Ga–H + HF → Ga–F + H₂", "site": "a dangling bond on Ga, backed by three N", "place": "0.6 Å into the Al₀.₂₅Ga₀.₇₅N from interface 1, the metal face, (0001), of Al₀.₂₅Ga₀.₇₅N under SiO₂", "stack": "SiO₂ on the polar faces of Al₀.₂₅Ga₀.₇₅N", "model": "The clean cell has 266 atoms and is 11.5 × 11.5 Å in the plane. It repeats 12 Å of Al₀.₂₅Ga₀.₇₅N and 13 Å of amorphous SiO₂, with no vacuum. In the plane the Al₀.₂₅Ga₀.₇₅N has r²SCAN's lattice constant of GaN (a = 3.184 Å). About a quarter of each plane's cations are Al, at random, but its band edges are an ordered alloy's. The film is one small, fully bonded network of about 2.3 g/cm³, which stands in for the glass. Interface 1 has nine Ga–O and three Al–O bonds to the film. Interface 2 has seven N–Si and four N–Ga bonds to the film, with four Ga atoms in the film beside it. Both faces' bonding was chosen by counting electrons, to fill every bond and to offset the crystal's polarisation. The cell has one threefold Al atom and three threefold O atoms. The cell began with the bonds of a model of SiO₂ on the polar faces of GaN. That is one of 48 networks that were annealed by switching bonds under a model of springs, with six H atoms on chosen sorts of site. The learned potential PET-MAD relaxed the lowest, and r²SCAN chose among eight for a low energy, a clean gap, a small field in the channel and a usual density. The cell was aged until 47 anneals and pushes with PET-MAD proposed nothing that r²SCAN put 0.01 eV lower. r²SCAN then relaxed its atoms and its period. A real interface has many local structures, and this is only one.", "method": "Plane-wave PAW DFT in our DFT code, with waves that fade out about a cutoff of 510 eV and end at 561, the one k-point (¼, ¼, ¼) and 0.01 eV of Gaussian smearing. A model of springs sketched routes for this step, with its possible partners and the sides from which they meet. PET-MAD and another learned potential followed those, and proposed 6 routes. The meta-GGA r²SCAN took a single point at each one's top, and relaxed the ends of each, with all atoms free in a fixed lattice. It ran a climbing-image nudged elastic band of five inner images on 3 of them, and the one with about the lowest top is given, with a preference for the named bonds and for low ends. The screened hybrid HSE06 then relaxed that route's ends and band again. The values in the double range-separated hybrid HISS are single points on HSE06's structures. The values in r²SCAN+rVV10 and the GGA RPBE are single points on r²SCAN's structures. The periodic images of each stage's fitted dipole are removed by this study's own model of layered dielectrics. Every functional's start, top and end were solved with a search for lower electronic states. This is one step at one site of one model, and another mechanism can be lower. The energies have no vibrations, tunnelling or temperature.", "known_errors": "Against 10 measured activation energies of H₂'s reaction with dangling bonds and of the H's loss, with zero-point terms, HSE06 was 0.35 eV off on average (16% of their size). That missed our marks, but beat predicting no change between like cases. The others' mean misses were: HISS 0.36 eV (17%), r²SCAN 0.39 eV (18%). At the Si and Ge of a channel, its barriers counted from H₂ in the gas were on average 0.33 eV too low (21%), and its energies to free an H atom 0.48 eV too high (18%). Some of the measured barriers count from H₂ dissolved in the oxide, which could move that first error by 0.1 eV (6%) either way. Those are all in Si, SiGe, SiC or SiO₂, and no other material's, passivant's or step's energy was checked. In 162 cases drawn at random, a wider search from another seed found a top over 0.1 eV lower in r²SCAN for 11, by up to 1.05 eV (65% of its barrier). In 124 cases, VASP's r²SCAN barrier on the same structures differed by 0.01 eV on average (0.9%). A site alone was relaxed once from the clean stack's structure, with no search for lower forms. ", "notes": ["The path was begun for the named step, so a more direct one between these ends can be much lower.", "In HSE06 and r²SCAN the step between the relaxed ends differs from its name, as O153–H269 also breaks and F268–H269 is parted at both ends.", "In HSE06 and r²SCAN an atom over 5 Å away moves by over 0.4 Å between the ends, so the energies may include a change in the stack itself.", "In HSE06 the path passes a well of at least 0.39 eV, so it is more than one step, and only one of its tops was climbed.", "In r²SCAN the path passes a well of at least 0.24 eV, so it is more than one step, and only one of its tops was climbed."], "conventions": "The reaction energy is the end's less the start's. Each is this route's own local minimum, with the reactants or the products side by side, and their lowest form can lie well under it. Atoms keep their numbers in the clean stack, but for added ones and the site's own H, which follow those, and z runs across the layers. Each near atom is given in one periodic image, so a bond may cross the cell's edge. An IAO charge is an atom's charge in our DFT code's intrinsic atomic orbitals.", "bonds_in_HSE06": {"broken": ["Ga138–H267", "O153–H269"], "formed": ["Al136–F268", "Ga142–O154", "Ga150–O153", "H267–H269"]}, "barrier_eV": {"HSE06": 0.88, "HISS": 0.96, "r²SCAN": 0.82, "r²SCAN+rVV10": 0.82, "RPBE": 0.84}, "reverse_barrier_eV": {"HSE06": 0.28, "HISS": 0.2, "r²SCAN": 0.33, "r²SCAN+rVV10": 0.34, "RPBE": 0.5}, "reaction_energy_eV": {"HSE06": 0.6, "HISS": 0.76, "r²SCAN": 0.49, "r²SCAN+rVV10": 0.48, "RPBE": 0.34}, "eV over the neutral passivated site alone and HF in the gas": {"start": {"HSE06": -1.06, "HISS": -1.3, "r²SCAN": -1.26, "r²SCAN+rVV10": -1.41, "RPBE": -0.42}, "top": {"HSE06": -0.19, "HISS": -0.34, "r²SCAN": -0.44, "r²SCAN+rVV10": -0.59, "RPBE": 0.42}, "end": {"HSE06": -0.46, "HISS": -0.54, "r²SCAN": -0.77, "r²SCAN+rVV10": -0.93, "RPBE": -0.08}}, "eV over the neutral passivated site alone and H₂ in the gas": {"start": {"HSE06": -0.51, "HISS": -0.7, "r²SCAN": -0.48, "r²SCAN+rVV10": -0.56, "RPBE": 0.03}, "top": {"HSE06": 0.37, "HISS": 0.26, "r²SCAN": 0.34, "r²SCAN+rVV10": 0.26, "RPBE": 0.87}, "end": {"HSE06": 0.09, "HISS": 0.06, "r²SCAN": 0.01, "r²SCAN+rVV10": -0.08, "RPBE": 0.37}}, "reaction_energy_between_the_separated_parts_eV": {"HSE06": -0.55, "HISS": -0.6, "r²SCAN": -0.79, "r²SCAN+rVV10": -0.85, "RPBE": -0.45}, "agreement_of_the_functionals": {"spread_of_the_barrier": "0.14 eV, or 16% of HSE06's barrier", "all_give_the_reaction_energy_one_sign": true}, "paths": {"HSE06": {"distance_along_it_angstrom": [0.0, 1.53, 2.81, 4.38, 5.51, 6.63, 7.84], "uncorrected_energy_eV": [0.0, 0.65, 0.26, 0.88, 0.72, 0.69, 0.6], "lengths_angstrom": {"Al136–F268": [3.1, 3.35, 3.19, 2.94, 2.67, 2.02, 1.88], "Ga138–H267": [1.53, 1.53, 1.53, 1.7, 1.94, 1.97, 1.97], "Ga138–F268": [3.45, 3.69, 3.3, 3.0, 2.94, 2.62, 2.71], "Ga142–O154": [2.96, 2.93, 2.88, 2.82, 2.75, 2.53, 2.16], "Ga150–O153": [3.14, 3.06, 2.94, 2.88, 2.78, 2.48, 2.12], "O153–H269": [0.99, 2.37, 3.47, 3.17, 3.73, 4.29, 4.46], "H267–H269": [3.33, 2.55, 2.3, 0.95, 0.77, 0.77, 0.77], "F268–H269": [1.73, 0.94, 1.23, 1.25, 1.96, 2.08, 2.03]}}, "r²SCAN": {"distance_along_it_angstrom": [0.0, 1.03, 2.93, 4.45, 5.5, 6.13, 7.99], "uncorrected_energy_eV": [0.0, 0.47, 0.23, 0.82, 0.67, 0.67, 0.49], "lengths_angstrom": {"Al136–F268": [3.1, 3.26, 3.16, 2.96, 2.76, 2.43, 1.89], "Ga138–H267": [1.52, 1.53, 1.53, 1.68, 1.92, 1.93, 1.96], "Ga138–F268": [3.45, 3.58, 3.26, 3.02, 3.02, 2.74, 2.71], "Ga142–O154": [2.92, 2.88, 2.82, 2.74, 2.71, 2.54, 2.12], "Ga150–O153": [3.15, 3.15, 2.95, 2.91, 2.83, 2.74, 2.13], "O153–H269": [0.99, 1.75, 3.52, 3.14, 3.68, 3.87, 4.47], "H267–H269": [3.34, 2.79, 2.26, 0.96, 0.78, 0.77, 0.77], "F268–H269": [1.74, 0.97, 1.36, 1.23, 1.97, 1.93, 2.03]}}}, "hydrogen's_vibrations_in_r²SCAN": {"moving_atoms_with_all_others_held": ["H267", "H269"], "harmonic_modes_per_cm": {"start": [556, 589, 746, 1034, 2132, 3214], "top": [235, 525, 1083, 1152, 1671, 1766], "end": [243, 280, 479, 896, 1011, 4044]}, "note": "The top's unstable mode needs atoms that are held here, so it isn't among these, and the top's zero-point term keeps a mode too many.", "zero_point_energy_to_add_eV": {"barrier": {"H": -0.114, "D": -0.081}, "reverse_barrier": {"H": -0.032, "D": -0.023}, "reaction_energy": {"H": -0.082, "D": -0.058}}}, "rates": {"about": "Estimates as (kT/h) exp(−barrier/kT), with any zero-point term above, and with no entropy or tunnelling. They are for atoms that already lie as at that end, so the supply of a reactant isn't in them. A barrier under 0.15 eV has none, nor has a path with no top between its ends, or an end that is held or that lies over a dip. The isotope ratio is from the harmonic partition functions of the modes above. An error of 0.1 eV is a factor of 18 at 125 °C, and of 6 at 400 °C.", "forward at 125 °C": {"log10_per_second": {"HSE06": 3.2, "HISS": 2.2, "r²SCAN": 4.0, "r²SCAN+rVV10": 4.0, "RPBE": 3.7}, "spread_in_decades": 1.8, "rate_over_that_with_D_for_every_moving_H": 2.4}, "forward at 400 °C": {"log10_per_second": {"HSE06": 7.4, "HISS": 6.8, "r²SCAN": 7.9, "r²SCAN+rVV10": 7.9, "RPBE": 7.7}, "spread_in_decades": 1.1, "rate_over_that_with_D_for_every_moving_H": 1.6}, "reverse at 125 °C": {"log10_per_second": {"HSE06": 9.8, "HISS": 10.8, "r²SCAN": 9.1, "r²SCAN+rVV10": 9.0, "RPBE": 7.0}, "spread_in_decades": 3.8, "rate_over_that_with_D_for_every_moving_H": 1.7}, "reverse at 400 °C": {"log10_per_second": {"HSE06": 11.3, "HISS": 11.9, "r²SCAN": 10.9, "r²SCAN+rVV10": 10.8, "RPBE": 9.6}, "spread_in_decades": 2.3, "rate_over_that_with_D_for_every_moving_H": 1.5}}, "electrons_in_HSE06": {"gap of Al₀.₂₅Ga₀.₇₅N, eV": 3.72, "start": {"iao_charges": {"H267": -0.12, "F268": -0.54, "H269": 0.44, "Ga138": 0.68}, "localised orbitals over the valence edge of Al₀.₂₅Ga₀.₇₅N": [{"eV": -0.18, "spin": "both", "filling": 1.0, "largest_shares": {"H267": 0.21, "N122": 0.08, "N124": 0.07, "N125": 0.04}}]}, "top": {"iao_charges": {"H267": -0.11, "F268": -0.44, "H269": 0.31, "Ga138": 0.83}}, "end": {"iao_charges": {"H267": 0.07, "F268": -0.53, "H269": 0.1, "Ga138": 0.9}}}, "ends_in_HSE06": {"start": [{"atom": "H267", "bonds_angstrom": {"Ga138": 1.529}}, {"atom": "F268", "bonds_angstrom": {"Ga137": 1.828}}, {"atom": "H269", "bonds_angstrom": {"O153": 0.988}}, {"atom": "Ga138", "bonds_angstrom": {"H267": 1.529, "N124": 1.972, "N122": 1.989, "N125": 2.01}, "bond_angles_degrees": [105.1, 107.3, 109.7, 110.2, 111.1, 113.2]}], "end": [{"atom": "H267", "bonds_angstrom": {"H269": 0.767}}, {"atom": "F268", "bonds_angstrom": {"Al136": 1.877, "Ga137": 2.155}, "bond_angles_degrees": [96.5]}, {"atom": "H269", "bonds_angstrom": {"H267": 0.767}}, {"atom": "Ga138", "bonds_angstrom": {"N122": 1.885, "N124": 1.887, "N125": 1.921}, "bond_angles_degrees": [112.6, 114.3, 120.2]}]}, "near_atoms_in_HSE06_angstrom": {"start": {"H269": [-1.7, -1.67, 0.39], "H267": [-0.11, 1.24, 0.01], "F268": [0.0, -1.78, 0.08], "Ga138": [-0.12, 1.28, -1.52], "O266": [1.09, 0.17, 2.04], "Ga137": [0.77, -1.68, -1.58], "O151": [2.53, -0.42, -0.05], "N124": [1.18, 0.05, -2.34], "Si198": [0.01, 1.18, 2.66], "O226": [-1.52, 0.63, 2.47], "N122": [-1.89, 0.72, -2.25], "Al136": [-2.33, -1.04, -1.82], "O153": [-2.57, -1.56, -0.06], "O259": [0.3, 2.66, 2.08], "N121": [-1.0, -2.24, -2.38], "Ga140": [2.95, 0.48, -1.6], "N125": [0.32, 3.13, -2.16], "O152": [-2.89, 2.58, 0.03], "Ga148": [-3.16, 2.08, -1.69], "O229": [2.15, 3.62, 0.46], "Si185": [-4.06, -1.49, 0.8], "O228": [-3.54, -1.11, 2.26], "Al109": [1.22, 0.05, -4.19], "Ga107": [-1.85, 0.81, -4.19], "Ga142": [-1.4, -4.04, -1.99], "O154": [0.61, -4.83, 0.04], "N93": [-0.06, 1.31, -4.79], "Ga110": [0.39, 3.08, -4.15], "Ga150": [-4.55, -3.26, -1.8]}, "top, those over 0.1 Å from the start": {"H269": [0.0, 0.0, 0.0], "H267": [-0.1, 0.94, -0.03], "F268": [0.06, -1.24, -0.04], "Ga138": [-0.12, 1.25, -1.7], "Ga137": [0.77, -1.69, -1.72], "Al136": [-2.36, -1.11, -1.71], "O153": [-2.66, -1.71, -0.11], "O154": [0.56, -4.66, 0.02], "Ga150": [-4.54, -3.23, -1.68]}, "end, those over 0.1 Å from the start": {"H269": [-0.09, 1.03, 0.08], "H267": [-0.11, 1.79, 0.04], "F268": [-0.7, -0.87, -0.33], "Ga138": [-0.08, 1.29, -1.86], "O266": [0.98, 0.32, 1.94], "O151": [2.34, -0.49, -0.1], "N124": [1.28, 0.08, -2.39], "Si198": [-0.07, 1.28, 2.69], "O226": [-1.58, 0.77, 2.5], "Al136": [-2.14, -1.17, -1.49], "O153": [-3.01, -2.33, -0.22], "O259": [0.18, 2.79, 2.13], "N121": [-0.87, -2.34, -2.33], "O229": [2.11, 3.46, 0.45], "Si185": [-4.14, -1.77, 0.86], "O228": [-3.39, -1.14, 2.14], "Al109": [1.31, 0.04, -4.25], "Ga142": [-1.21, -4.11, -1.7], "O154": [0.22, -4.48, -0.13], "Ga110": [0.48, 3.1, -4.21], "Ga150": [-4.23, -3.15, -1.74]}}, "other_routes_in_r²SCAN": ["Its top lies 0.00 eV over the given one's, and in it O266–H269 also breaks and F268–H269 doesn't change as named.", "Its top lies 0.24 eV over the given one's, and in it O152–H269 also breaks and F268–H269 doesn't change as named."], "run_times": ["r²SCAN relaxation in our DFT code (266 atoms): 43 s on 16 vCPUs (AMD EPYC).", "r²SCAN single point with a search for lower states in our DFT code, 4 runs (266 to 268 atoms): 130 to 269 s each on 16 vCPUs (AMD EPYC, Intel Xeon).", "sketches of the reaction's routes from a model of springs: 4 s on 2 vCPUs (AMD EPYC).", "searches for saddles and their ends with a learned potential, and not DFT (268 atoms): 232 s on one shared H100.", "r²SCAN single point in our DFT code, 6 runs (268 atoms): 67 to 335 s each on 16 vCPUs (AMD EPYC, Intel Xeon).", "r²SCAN relaxation of a reaction's end in our DFT code, 12 runs (268 atoms): 105 to 600 s each on 16 vCPUs (AMD EPYC, AMD EPYC 9755, Intel Xeon).", "search of the reaction's routes with the learned potential PET-MAD (268 atoms): 976 s on 16 vCPUs (AMD EPYC).", "r²SCAN elastic band in our DFT code, 3 runs (268 atoms): 1,120 to 2,401 s each on 16 vCPUs (AMD EPYC, Intel Xeon).", "r²SCAN relaxation of a reaction's end in our DFT code (266 atoms): 16 s on one H100.", "r²SCAN single point with a search for lower states in our DFT code (266 atoms): 13 s on one H100.", "HSE06 relaxation in our DFT code (266 atoms): 25 s on one H100.", "HSE06 single point with a search for lower states in our DFT code (266 atoms): 35 s on one H200.", "HSE06 relaxation of a reaction's end in our DFT code, 2 runs (268 atoms): 335 to 377 s each on 16 vCPUs (AMD EPYC).", "HSE06 elastic band in our DFT code (268 atoms): 2,472 s on 32 vCPUs (AMD EPYC).", "HSE06 single point with a search for lower states in our DFT code, 3 runs (268 atoms): 661 to 1,170 s each on 32 vCPUs (AMD EPYC, AMD EPYC 9755, Intel Xeon).", "HSE06 relaxation of a reaction's end in our DFT code (266 atoms): 18 s on one H100.", "HSE06 single point with a search for lower states in our DFT code (266 atoms): 38 s on one H100.", "HISS single point with a search for lower states in our DFT code, 3 runs (268 atoms): 827 to 1,329 s each on 32 vCPUs (AMD EPYC, Intel Xeon).", "HISS single point with a search for lower states in our DFT code, 2 runs (266 atoms): 55 to 73 s each on one H100.", "RPBE single point with a search for lower states in our DFT code, 4 runs (266 to 268 atoms): 142 to 164 s each on 16 vCPUs (AMD EPYC, AMD EPYC 9755).", "RPBE single point with a search for lower states in our DFT code (266 atoms): 12 s on one H100.", "r²SCAN+rVV10 single point with a search for lower states in our DFT code, 4 runs (266 to 268 atoms): 160 to 306 s each on 16 vCPUs (AMD EPYC, Intel Xeon).", "r²SCAN+rVV10 single point with a search for lower states in our DFT code (266 atoms): 13 s on one H100.", "r²SCAN displacements of hydrogen in our DFT code, 3 runs (268 atoms): 264 to 632 s each on 16 vCPUs (AMD EPYC, AMD EPYC 9755)."]}